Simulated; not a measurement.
{"series": "Co adatoms on faces of Ir", "what_changes": "the face", "about": "These values are gathered from the members' own records, and the series may have further members that aren't given here. A pair of members is compared in the methods that have both. The methods disagree on it if two put it in opposite orders, each by more than any stated margin, and it's otherwise too close to tell if one is within that margin. Signs are counted likewise. A percentage is null where the mean size is within the margin. Agreement between methods doesn't show that they're right.", "quantities": [{"quantity": "barrier for hopping, in the easiest direction, in eV", "methods_and_checks": ["Plane-wave PAW in the DFT code. Sites and paths were searched on a learned potential that was corrected to each member's first method, and were converged in every semilocal one, while any hybrid's values are single points. A barrier for hopping is the highest saddle on the lowest route that was found from the adatom's lowest site to a copy of it, less that site's energy. On flat faces, mostly of metals, r²SCAN+rVV10's barriers have a median error of 26% against 87 measurements, which misses our mark of 20%."], "members": [{"member": "Ir(100)", "note": "Its own record lists a doubt.", "r²SCAN+rVV10": 0.92, "PBEsol": 0.987, "RPBE": 0.839}, {"member": "Ir(110)", "note": "Its own record lists a doubt.", "PBEsol": 0.67, "r²SCAN+rVV10": 0.66, "RPBE": 0.56}, {"member": "Ir(111)", "r²SCAN+rVV10": 0.214, "PBEsol": 0.291, "RPBE": 0.217}], "agreement": {"margin": 0.02, "all methods": {"on_each_member's_sign": {"agree": 3, "disagree": 0}, "on_each_pair's_order": {"agree": 3, "disagree": 0}}, "PBEsol against r²SCAN+rVV10": {"on_each_member's_sign": {"agree": 3, "disagree": 0}, "on_each_pair's_order": {"agree": 3, "disagree": 0}, "mean_difference": 0.0513, "mean_absolute_difference_as_percent_of_the_mean_size": 8.6, "mean_absolute_difference_in_changes_between_members_as_percent_of_their_mean_size": 9.5}, "RPBE against r²SCAN+rVV10": {"on_each_member's_sign": {"agree": 3, "disagree": 0}, "on_each_pair's_order": {"agree": 3, "disagree": 0}, "mean_difference": -0.0593, "mean_absolute_difference_as_percent_of_the_mean_size": 10.3, "mean_absolute_difference_in_changes_between_members_as_percent_of_their_mean_size": 14.6}}}, {"quantity": "barrier for exchange with a surface atom, in eV", "methods_and_checks": ["Plane-wave PAW in the DFT code. Sites and paths were searched on a learned potential that was corrected to each member's first method, and were converged in every semilocal one, while any hybrid's values are single points. In an exchange the adatom takes a surface atom's place, and that atom becomes the adatom. On flat faces, mostly of metals, r²SCAN+rVV10's barriers have a median error of 26% against 87 measurements, which misses our mark of 20%."], "members": [{"member": "Ir(100)", "note": "Its own record lists a doubt.", "r²SCAN+rVV10": 1.445, "PBEsol": 1.367, "RPBE": 1.155}, {"member": "Ir(110)", "note": "Its own record lists a doubt.", "PBEsol": 1.232, "r²SCAN+rVV10": 1.158, "RPBE": 1.082}], "agreement": {"margin": 0.02, "all methods": {"on_each_member's_sign": {"agree": 2, "disagree": 0}, "on_each_pair's_order": {"agree": 1, "disagree": 0}}, "PBEsol against r²SCAN+rVV10": {"on_each_member's_sign": {"agree": 2, "disagree": 0}, "on_each_pair's_order": {"agree": 1, "disagree": 0}, "mean_difference": -0.002, "mean_absolute_difference_as_percent_of_the_mean_size": 5.8, "mean_absolute_difference_in_changes_between_members_as_percent_of_their_mean_size": 53.0}, "RPBE against r²SCAN+rVV10": {"on_each_member's_sign": {"agree": 2, "disagree": 0}, "on_each_pair's_order": {"agree": 1, "disagree": 0}, "mean_difference": -0.183, "mean_absolute_difference_as_percent_of_the_mean_size": 14.1, "mean_absolute_difference_in_changes_between_members_as_percent_of_their_mean_size": 74.6}}}, {"quantity": "adsorption energy, in eV", "methods_and_checks": ["Plane-wave PAW in the DFT code. Sites and paths were searched on a learned potential that was corrected to each member's first method, and were converged in every semilocal one, while any hybrid's values are single points. An adsorption energy is from the clean slab and the free atom, and is negative where the atom binds. Against 26 measured adsorption energies of metal atoms, nearly all on metals, r²SCAN+rVV10's median error is 26% (0.53 eV; always guessing the measured median gives 15%), and it binds too strongly in 21. That misses our mark of 10%."], "members": [{"member": "Ir(100)", "note": "Its own record lists a doubt.", "r²SCAN+rVV10": -5.058, "PBEsol": -5.568, "RPBE": -4.278}, {"member": "Ir(110)", "note": "Its own record lists a doubt.", "PBEsol": -5.591, "r²SCAN+rVV10": -5.01, "RPBE": -4.232}, {"member": "Ir(111)", "r²SCAN+rVV10": -4.08, "PBEsol": -4.646, "RPBE": -3.428}], "agreement": {"margin": 0.02, "all methods": {"on_each_member's_sign": {"agree": 3, "disagree": 0}, "on_each_pair's_order": {"agree": 2, "disagree": 1}}, "PBEsol against r²SCAN+rVV10": {"on_each_member's_sign": {"agree": 3, "disagree": 0}, "on_each_pair's_order": {"agree": 2, "disagree": 1}, "mean_difference": -0.552, "mean_absolute_difference_as_percent_of_the_mean_size": 11.7, "mean_absolute_difference_in_changes_between_members_as_percent_of_their_mean_size": 7.3}, "RPBE against r²SCAN+rVV10": {"on_each_member's_sign": {"agree": 3, "disagree": 0}, "on_each_pair's_order": {"agree": 3, "disagree": 0}, "mean_difference": 0.737, "mean_absolute_difference_as_percent_of_the_mean_size": 15.6, "mean_absolute_difference_in_changes_between_members_as_percent_of_their_mean_size": 13.1}}}]}